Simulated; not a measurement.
{"formula": "V3Rh5", "space_group": "Cmmm", "property": "plasma frequency and Fermi velocity", "method": {"name": "r²SCAN", "program": "The DFT code and BoltzTraP2 26.3.1", "known_error": "In our tests on 28 metals, its plasma frequencies missed the measured ones by 13% in the median and were mostly too high, most of all in the magnets Fe and FeSn, at 1.7 and 2.6 times the measured."}, "notes": ["BoltzTraP2 interpolated the bands from 2907 irreducible k-points. The sums over the Fermi surface are at 300 K, without spin–orbit coupling. The plasma frequency is Drude's, unscreened. All electrons are taken to have one mean free path λ, which isn't calculated. Correlations that make electrons heavier are left out.", "These are the figures of the magnetic order that is given, and can change much with that order.", "The remaining notes are on the crystal's structure and ground state.", "r²SCAN can give a metal moments that are too large, or that the real one lacks, and can choose the wrong order."], "values": {"plasma_frequency_eV": 3.62, "rms_fermi_velocity_1e5_m_per_s": 3.2, "resistivity_times_mean_free_path_1e-16_ohm_m2": 13.4, "lowest_plasma_frequency_eV": 3.13, "highest_plasma_frequency_eV": 4.26, "resistivity_times_mean_free_path_along_best_axis_1e-16_ohm_m2": 10.0, "resistivity_times_mean_free_path_along_worst_axis_1e-16_ohm_m2": 16.8}, "structure": {"cell": {"a": 7.362, "b": 7.732, "c": 3.799}, "sites": [["V", "2a", 0, 0, 0], ["V", "4j", 0, 0.2679, 0.5], ["Rh", "2b", 0.5, 0, 0], ["Rh", "4e", 0.25, 0.25, 0], ["Rh", "4h", 0.235, 0, 0.5]], "relaxed_in": "r²SCAN", "starting_structure": "a calculated one from the Alexandria database"}, "ground_state": {"method": "r²SCAN", "program": "dft", "energy_above_hull_meV_per_atom": 22, "magnetic_order": "antiferromagnetic"}, "notes_on_the_results": {"notes": ["The plasma frequency is 4.26 eV along c, 3.35 along b and 3.13 along a, with a root mean square of 3.62. On their own k-mesh, these sums have 0.66 states per eV and atom at the Fermi level.", "The resistivity times λ is 10.0 × 10⁻¹⁶ Ω m² along c, 15.6 along b and 16.8 along a, with a harmonic mean of 13.4."]}, "run_times": {"this_property": ["r²SCAN single point with band energies, 21 runs (16 atoms, 450 k-points, spin-polarised): from 31 s (bands at 277 k-points) to 2.7 min (bands at 320 k-points) on 16 vCPUs, summing to 24 min.", "BoltzTraP2, band interpolation and Boltzmann transport, 5 runs (16 atoms): from 8 s (30 bands, 175 irreducible k-points) to 90 s (30 bands, 2,907 irreducible k-points) on 4 vCPUs (AMD EPYC), summing to 2.2 min.", "Together these used 6.5 vCPU-hours."]}}